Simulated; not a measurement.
{"formula": "ZnO", "space_group": "P6_3mc", "property": "the optical frequencies, with the atoms that move in each", "method": {"name": "lattice dynamics at Γ, starting from the crystal as relaxed in HSEsol", "program": "our DFT code", "run_in": "HSEsol", "as_run": ["Our DFT code calculated the vibrations at Γ by perturbation theory in HSEsol, for the relaxed crystal."], "in_general": "The harmonic frequencies at the zone centre of the primitive cell are calculated in the ground state's own method and magnetic order, for a metal or an insulator. They leave out the longitudinal shift, anharmonicity and the rest of the zone, so they can't show that a crystal is stable. Against 15 or more crystals' measurements, r²SCAN's and HSE06's highest frequency was typically 2 or 3% off, more if soft. Our DFT code gives the force constants, or VASP the forces on displaced atoms, from which our own scripts take them. The scripts impose the crystal's symmetry and the acoustic sum rule, and find the modes."}, "notes": ["Our DFT code calculated the vibrations at Γ by perturbation theory in HSEsol, for the relaxed crystal."], "structure": {"cell": {"a": 3.215, "c": 5.167}, "sites": [["Zn", "2b", "1/3", "2/3", 0], ["O", "2b", "1/3", "2/3", 0.3804]], "relaxed_in": "HSEsol", "starting_structure": "a measured one from the Crystallography Open Database"}, "values": {"lowest_optical_vibration_at_Γ_in_cm⁻¹": 98, "highest_vibration_at_Γ_without_the_longitudinal_shift_in_cm⁻¹": 566}, "notes_on_the_results": {"notes": ["Optical vibrations at Γ in cm⁻¹, each with the element that has the largest share of its kinetic energy: 98 (×2, 86% Zn), 268 (99% Zn), 390 (80% O), 415 (×2, 80% O), 446 (×2, 86% O), 566 (99% O). In a polar crystal these are the transverse frequencies.", "Each element's frequency in cm⁻¹, if one of its atoms moved in every primitive cell, all in step, with the other atoms held, as a root mean square over sites and directions: Zn 202 and O 420. That leaves out the forces between an atom and its own copies, the nearest 3.2 Å away, so an atom that moved alone could be far faster. The root mean square of all the frequencies at Γ, with the three acoustic ones as zero, is 330 cm⁻¹."]}, "run_times": {"this_calculation": ["Our DFT code, HSEsol DFPT Γ-point phonons with their ground state (4 atoms, 600 k-points): 5.2 min on 16 vCPUs (Intel Xeon)."]}}